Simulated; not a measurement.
{"material": "amorphous SiO₂/largely crystalline HfO₂ with an oxide layer of 50% Sn and 50% Ti, at 10.9×10¹⁴ cations/cm²", "family": "thinner and thicker dipole layers between amorphous silica and largely crystalline hafnia", "design": {"dopant": "Ti", "codopant": "Sn", "share": 50, "cations": 12}, "added_cations_1e14_per_cm2": {"Sn": 5.44, "Ti": 5.44}, "method": "Learned potentials made this structure. NEP89 quenched the two films, and PET-MAD relaxed them, and then, with every mass set to 25 u, melted the middle of the stack at 5000 K, held it at 3200 K for 4.5 ps, cooled it to 1400 K in 9 ps and then to 100 K, and relaxed it. r²SCAN at 500 eV (PAW, Γ point, dipole correction) then relaxed it for up to 12 steps, towards 0.12 eV/Å. Atoms tagged 0 stayed where the potentials put them, and those tagged 2 moved as one body. The undoped stacks' and crystalline oxides' values were calculated beforehand in the DFT code, with the same PAW files. A threshold shift is the vacuum step of a blank, which is the same stack with a layer of HfO₂, less this stack's. The blank's layer has as many cations as this one. What HSE06 adds to the blank is taken from a blank with eight. No cell was tested for whether bonds still join the silica to the hafnia.", "check_against_measurements": "At this dose the method failed its check. With La, Al and Y, mean shifts from the blank were 0.37 V off, where predicting no shift gives 0.29, though the three came out in the measured order. From the stack with no layer, which wasn't the check's zero, they were 0.20 V off. The measured values were interpolated or scaled from other doses, and the other elements and quantities are unchecked at this one. No measured shift was compared for Sn. Measured with Ti alone, in other stacks: about +0.25 V for 1 nm of its oxide (Maeng et al., Applied Physics Letters 96, 082905, 2010).", "limits": "There is no silicon channel, gate metal or fixed charge, and the layer was put at the interface by hand. The potentials have no explicit long-range electrostatics. PET-MAD's energies favour large dipoles more than r²SCAN's do, so it probably exaggerates differences between layers. The slab's free faces can set its gap. The melt's height is fixed by an assumed volume for each oxide, which the added thickness mostly repeats.", "note": "This is one small glass. Its step scatters from glass to glass by 0.6 to 1.2 V, depending on the layer, so only the mean of many is a prediction. A state's shares are as the DFT code divides it among the atoms, and another division would give other shares.", "zero_of_the_shifts": "The blank only adds HfO₂ to HfO₂, which should shift nothing, yet its vacuum step lies 0.41 ± 0.05 V from that of the stack with no layer, for an unknown cause. So the zero of these shifts is unsure by about that much, and those from the blank were mostly more negative than the measured ones. This layer's mean shift is negative from the blank and positive from the stack with no layer, so the calculation doesn't show which way it moves a threshold.", "threshold_shift_of_all_cells_V": {"mean": -0.137, "standard_error": 0.065, "cells": 120, "mean_from_the_stack_with_no_layer": 0.294}, "r2SCAN": {"vacuum_step_hafnia_less_silica_eV": -0.629, "slab_gap_eV": 2.269, "highest_filled_state_shares": {"O": 0.95, "Si": 0.0, "Hf": 0.05, "Sn": 0.0, "Ti": 0.0}, "lowest_empty_state_shares": {"O": 0.43, "Si": 0.01, "Hf": 0.01, "Sn": 0.26, "Ti": 0.28}, "threshold_shift_V": -1.309, "largest_force_left_eV_per_angstrom": 0.642, "dopants": {"Sn": {"effective_coordination_number": 4.73, "oxygen_bond_angstrom": 2.012, "share_of_its_oxygens_on_Si": 0.33, "share_of_its_oxygens_on_Hf": 0.42}, "Ti": {"effective_coordination_number": 4.43, "oxygen_bond_angstrom": 1.882, "share_of_its_oxygens_on_Si": 0.22, "share_of_its_oxygens_on_Hf": 0.59}}, "Si_O_Si_bridges": 39, "oxygens_on_one_Si": 17, "O_O_bonds": 0}, "structure_from_the_learned_potentials": {"cell_angstrom": [10.5, 10.5, 30.0], "elements": "O O Si O O O O Si O O O Si O O O Si O Si Si O O O O O O O Si O Si Si O O O Si O O Si O Si O Si O O O O Si O O Si O Si O O O O Si O O Si O O Si Si O O Si Si O Si Si O O O Hf O Hf O Hf Hf Hf Hf Hf O O O O O Hf O O O O O O O Hf O Hf O Hf O Hf O O Hf O Hf O Hf O O O Hf O O O O Hf O O O O O Hf O Hf Hf O O O Hf O Hf O O O O Hf O Hf O O O O O O O Sn O O O Sn O O O Ti Ti Sn O O Ti Ti O Ti O O O Ti O Sn O O Sn O Sn O O O O O", "tags": "011101100111100111110100110110010101000001100110000011000111101100001101111222121222221211121211222122211122121111222122121211211211111122222121111111111111111111111111111111111111", "positions_angstrom": [[8.967, 6.445, 8.115], [7.157, 7.004, 15.114], [5.566, 9.99, 14.947], [2.217, 4.896, 12.131], [9.405, 0.626, 8.001], [6.851, 5.09, 11.028], [9.376, 4.97, 10.276], [9.169, 3.607, 6.246], [5.308, 5.463, 5.287], [0.889, 2.349, 12.347], [5.852, 7.203, 12.189], [6.358, 6.631, 10.776], [2.372, 7.65, 11.704], [7.286, 8.563, 7.878], [1.901, 3.538, 7.528], [0.5, 0.77, 11.957], [7.999, 0.453, 10.24], [2.043, 4.35, 8.894], [9.369, 0.008, 9.473], [2.775, 9.518, 9.663], [4.008, 9.13, 7.367], [3.628, 4.719, 9.082], [6.119, 5.39, 7.72], [0.86, 5.498, 8.788], [1.789, 10.282, 12.05], [4.228, 9.641, 11.802], [3.455, 10.267, 8.363], [8.294, 2.916, 11.375], [2.766, 9.195, 11.268], [6.698, 5.622, 6.168], [3.082, 10.198, 5.205], [0.024, 0.617, 10.426], [2.336, 0.606, 7.539], [9.357, 8.419, 16.718], [7.866, 4.524, 5.821], [4.786, 6.269, 16.291], [9.377, 0.523, 6.374], [7.292, 7.122, 5.812], [1.704, 3.716, 5.925], [3.676, 7.601, 5.072], [1.979, 0.696, 5.944], [4.871, 8.485, 14.833], [5.122, 6.695, 9.713], [3.804, 6.419, 7.252], [4.608, 0.813, 8.886], [2.097, 3.329, 11.698], [5.805, 10.468, 16.472], [8.884, 2.026, 5.921], [8.414, 7.812, 8.789], [9.402, 3.874, 7.831], [4.685, 5.792, 8.443], [0.396, 0.261, 5.796], [1.724, 3.348, 10.127], [8.868, 5.174, 12.82], [2.661, 4.949, 5.362], [9.754, 5.168, 8.736], [0.123, 4.007, 5.563], [6.906, 9.905, 14.011], [7.274, 1.815, 10.771], [3.449, 6.516, 13.885], [7.623, 7.438, 10.171], [7.172, 8.71, 6.244], [8.33, 4.545, 11.421], [6.245, 1.448, 11.915], [8.358, 9.813, 5.875], [4.127, 9.036, 5.751], [3.829, 6.07, 5.669], [2.122, 2.226, 5.368], [2.217, 6.396, 12.776], [5.776, 1.708, 8.233], [5.762, 9.239, 5.578], [9.525, 8.897, 9.273], [5.647, 7.358, 18.758], [6.65, 6.714, 17.017], [2.433, 4.74, 19.28], [3.864, 9.501, 23.394], [0.363, 5.62, 24.873], [2.111, 1.664, 24.497], [3.841, 8.592, 19.458], [7.36, 4.257, 23.404], [5.709, 5.764, 20.703], [2.112, 6.916, 24.502], [9.102, 5.667, 22.922], [7.364, 8.065, 24.928], [9.1, 0.416, 22.91], [0.362, 8.062, 24.924], [4.061, 7.034, 20.852], [0.362, 4.254, 23.399], [2.117, 7.423, 19.386], [9.738, 6.732, 18.837], [7.367, 1.714, 20.719], [5.615, 8.386, 23.113], [0.286, 7.018, 21.124], [2.111, 5.666, 22.918], [3.613, 3.439, 16.971], [9.782, 5.224, 17.434], [7.36, 2.812, 24.926], [7.362, 9.503, 23.394], [9.108, 3.14, 23.11], [9.167, 5.667, 20.724], [9.111, 8.386, 23.11], [0.361, 9.502, 23.395], [7.356, 0.37, 24.868], [0.442, 4.483, 21.184], [7.222, 8.691, 19.559], [0.46, 9.774, 21.262], [9.108, 1.666, 24.496], [5.61, 3.14, 23.112], [2.057, 0.708, 20.837], [5.613, 5.669, 22.92], [3.722, 9.79, 21.167], [9.091, 7.964, 13.394], [9.081, 0.713, 20.766], [7.468, 6.993, 20.568], [3.863, 0.367, 24.867], [2.114, 3.137, 23.107], [0.362, 2.81, 24.919], [0.36, 8.452, 19.668], [5.609, 0.417, 22.908], [3.862, 8.061, 24.924], [7.341, 4.618, 21.28], [2.112, 8.387, 23.11], [9.718, 1.687, 19.054], [5.614, 6.916, 24.506], [0.659, 3.681, 17.551], [1.744, 10.076, 16.948], [5.61, 1.663, 24.497], [3.06, 1.105, 16.822], [3.918, 4.487, 21.304], [0.354, 0.369, 24.866], [5.649, 0.792, 20.803], [0.331, 1.845, 21.194], [2.127, 5.986, 20.854], [7.22, 9.745, 21.305], [9.703, 6.962, 16.047], [3.839, 1.891, 21.202], [7.359, 5.62, 24.884], [9.111, 6.917, 24.506], [3.859, 2.809, 24.926], [3.862, 4.253, 23.4], [2.109, 0.414, 22.914], [6.538, 2.436, 9.436], [3.862, 5.619, 24.876], [9.483, 4.501, 15.351], [0.6, 1.239, 16.171], [5.572, 9.868, 19.331], [0.825, 6.459, 13.619], [3.573, 5.291, 17.69], [9.893, 0.442, 13.105], [6.05, 1.793, 6.751], [3.481, 2.575, 12.008], [3.151, 7.649, 15.723], [5.028, 4.742, 19.022], [1.962, 9.977, 19.152], [3.408, 8.792, 17.402], [7.402, 3.821, 15.365], [8.695, 9.637, 13.889], [10.212, 2.513, 14.749], [8.306, 2.32, 14.577], [4.996, 1.991, 19.058], [9.589, 6.32, 14.098], [3.716, 3.208, 19.876], [4.587, 0.665, 14.352], [0.248, 2.99, 19.608], [1.852, 9.048, 15.275], [0.125, 8.921, 17.582], [2.135, 6.193, 16.682], [1.895, 2.698, 16.578], [9.045, 9.543, 19.553], [4.469, 0.97, 12.443], [2.107, 2.267, 19.392], [7.905, 8.285, 17.51], [4.964, 1.687, 17.097], [9.172, 9.572, 15.592], [5.586, 6.535, 13.998], [1.544, 3.267, 14.89], [9.339, 4.292, 19.218], [6.362, 2.851, 16.388], [6.245, 4.626, 14.231], [7.726, 5.077, 17.093]]}, "structure_after_r2SCAN": {"cell_angstrom": [10.5, 10.5, 30.0], "elements": "O O Si O O O O Si O O O Si O O O Si O Si Si O O O O O O O Si O Si Si O O O Si O O Si O Si O Si O O O O Si O O Si O Si O O O O Si O O Si O O Si Si O O Si Si O Si Si O O O Hf O Hf O Hf Hf Hf Hf Hf O O O O O Hf O O O O O O O Hf O Hf O Hf O Hf O O Hf O Hf O Hf O O O Hf O O O O Hf O O O O O Hf O Hf Hf O O O Hf O Hf O O O O Hf O Hf O O O O O O O Sn O O O Sn O O O Ti Ti Sn O O Ti Ti O Ti O O O Ti O Sn O O Sn O Sn O O O O O", "tags": "011101100111100111110100110110010101000001100110000011000111101100001101111222121222221211121211222122211122121111222122121211211211111122222121111111111111111111111111111111111111", "positions_angstrom": [[8.967, 6.445, 8.115], [7.078, 7.309, 15.154], [5.575, 10.027, 14.809], [2.253, 4.847, 12.071], [9.405, 0.626, 8.001], [6.86, 5.078, 11.015], [9.383, 4.977, 10.265], [9.169, 3.607, 6.246], [5.308, 5.463, 5.287], [0.886, 2.274, 12.334], [5.9, 7.223, 12.168], [6.374, 6.622, 10.767], [2.447, 7.594, 11.599], [7.286, 8.563, 7.878], [1.901, 3.538, 7.528], [0.517, 0.676, 11.888], [8.052, 0.409, 10.248], [2.035, 4.349, 8.89], [9.405, -0.015, 9.457], [2.767, 9.498, 9.627], [4.008, 9.13, 7.367], [3.618, 4.724, 9.096], [6.119, 5.39, 7.72], [0.86, 5.498, 8.788], [1.825, 10.221, 12.012], [4.276, 9.602, 11.714], [3.455, 10.267, 8.363], [8.307, 2.895, 11.274], [2.805, 9.149, 11.219], [6.698, 5.622, 6.168], [3.082, 10.198, 5.205], [0.116, 0.594, 10.332], [2.336, 0.606, 7.539], [9.416, 8.466, 16.563], [7.866, 4.524, 5.821], [4.802, 6.391, 16.186], [9.377, 0.523, 6.374], [7.292, 7.122, 5.812], [1.704, 3.716, 5.925], [3.676, 7.601, 5.072], [1.979, 0.696, 5.944], [4.793, 8.58, 14.634], [5.128, 6.686, 9.715], [3.804, 6.419, 7.252], [4.608, 0.813, 8.886], [2.094, 3.284, 11.653], [5.873, 10.503, 16.321], [8.884, 2.026, 5.921], [8.414, 7.812, 8.789], [9.402, 3.874, 7.831], [4.685, 5.792, 8.443], [0.396, 0.261, 5.796], [1.672, 3.326, 10.097], [8.93, 5.105, 12.77], [2.661, 4.949, 5.362], [9.754, 5.168, 8.736], [0.123, 4.007, 5.563], [6.868, 9.941, 13.811], [7.304, 1.796, 10.646], [3.504, 6.491, 13.798], [7.633, 7.435, 10.162], [7.172, 8.71, 6.244], [8.337, 4.516, 11.388], [6.187, 1.526, 11.731], [8.358, 9.813, 5.875], [4.127, 9.036, 5.751], [3.829, 6.07, 5.669], [2.122, 2.226, 5.368], [2.298, 6.356, 12.684], [5.485, 1.989, 8.223], [5.762, 9.239, 5.578], [9.55, 8.876, 9.253], [5.717, 7.526, 18.628], [6.695, 6.721, 16.983], [2.534, 4.827, 19.131], [3.994, 9.633, 23.205], [0.493, 5.752, 24.685], [2.241, 1.796, 24.308], [3.958, 8.703, 19.283], [7.49, 4.389, 23.215], [5.823, 5.9, 20.528], [2.243, 7.049, 24.313], [9.232, 5.799, 22.733], [7.494, 8.197, 24.74], [9.23, 0.548, 22.722], [0.492, 8.194, 24.736], [4.162, 7.158, 20.688], [0.492, 4.386, 23.21], [2.232, 7.537, 19.207], [9.912, 6.813, 18.657], [7.511, 1.841, 20.532], [5.745, 8.518, 22.924], [0.4, 7.15, 20.953], [2.241, 5.798, 22.73], [3.756, 3.534, 16.767], [9.981, 5.321, 17.265], [7.49, 2.944, 24.737], [7.492, 9.635, 23.205], [9.239, 3.272, 22.921], [9.292, 5.778, 20.536], [9.241, 8.519, 22.921], [0.491, 9.634, 23.206], [7.486, 0.502, 24.679], [0.57, 4.609, 20.998], [7.331, 8.841, 19.376], [0.582, 9.906, 21.071], [9.238, 1.798, 24.307], [5.74, 3.272, 22.924], [2.182, 0.811, 20.66], [5.743, 5.801, 22.731], [3.827, 9.913, 20.966], [9.05, 7.887, 13.292], [9.217, 0.831, 20.583], [7.599, 7.111, 20.321], [3.994, 0.499, 24.678], [2.244, 3.269, 22.918], [0.492, 2.942, 24.73], [0.471, 8.568, 19.484], [5.739, 0.549, 22.72], [3.992, 8.193, 24.735], [7.467, 4.758, 21.073], [2.242, 8.519, 22.921], [9.887, 1.784, 18.86], [5.744, 7.048, 24.318], [0.848, 3.76, 17.348], [1.8, 10.194, 16.778], [5.74, 1.795, 24.308], [3.17, 1.194, 16.671], [4.082, 4.607, 21.104], [0.484, 0.501, 24.678], [5.797, 0.926, 20.63], [0.456, 1.982, 21.023], [2.233, 6.118, 20.683], [7.344, 9.88, 21.115], [9.79, 7.029, 15.867], [3.975, 2.011, 21.041], [7.489, 5.752, 24.695], [9.241, 7.049, 24.317], [3.989, 2.941, 24.737], [3.992, 4.385, 23.212], [2.239, 0.546, 22.725], [6.647, 2.384, 9.252], [3.992, 5.751, 24.687], [9.685, 4.577, 15.215], [0.738, 1.352, 15.902], [5.68, 10.029, 19.139], [0.904, 6.493, 13.495], [3.607, 5.372, 17.529], [9.845, 0.29, 12.913], [5.258, 2.52, 6.832], [3.467, 2.501, 11.867], [3.129, 7.718, 15.59], [5.168, 4.938, 18.779], [2.035, 10.103, 18.947], [3.453, 8.882, 17.221], [7.559, 3.883, 15.284], [8.65, 9.576, 13.751], [10.384, 2.675, 14.53], [8.48, 2.438, 14.393], [5.152, 2.143, 18.881], [9.693, 6.307, 13.985], [3.852, 3.301, 19.719], [4.604, 0.739, 14.251], [0.405, 3.096, 19.444], [1.872, 9.138, 15.11], [0.198, 9.009, 17.384], [2.125, 6.234, 16.529], [2.054, 2.807, 16.343], [9.166, 9.664, 19.368], [4.486, 0.932, 12.34], [2.262, 2.361, 19.236], [8.022, 8.261, 17.421], [5.08, 1.734, 16.948], [9.133, 9.61, 15.452], [5.619, 6.665, 14.001], [1.735, 3.401, 14.662], [9.503, 4.387, 19.016], [6.506, 2.834, 16.213], [6.42, 4.814, 14.25], [7.893, 5.135, 16.877]]}, "run_times": ["melt and quench of 2 cells with the learned potential PET-MAD, 64 runs (180 atoms): 2,502 to 6,397 s each on 4 vCPUs (AMD EPYC, Intel Xeon).", "r²SCAN relaxation, 127 runs (180 atoms): 124 to 801 s each on 16 vCPUs (AMD EPYC, Intel Xeon).", "HSE06 single point, 4 runs (180 atoms): 538 to 1,555 s each on 16 vCPUs (AMD EPYC, Intel Xeon)."]}